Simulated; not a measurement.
{"formula": "Pt3Ge2", "space_group": "Cmcm", "property": "vacancy", "of": {"defect": "Pt vacancy", "site": ["Pt", "4c", 0, 0.4653, 0.25], "charge": 0}, "method": {"name": "r²SCAN supercell, relaxed in a fixed cell", "program": "dft", "known_error": "In 25 pure metals the vacancy's energy was 0.3 eV from the measured one on average and up to 1.1 eV off; no alloy or metallic compound was checked, and of magnetic compounds only two oxides, whose O vacancies were 0.3 and 0.9 eV too high."}, "notes": ["It is in a supercell of 60 atoms that repeats every 10.4 Å.", "In the compound the chemical potential of Pt is at most its element's, and wherever it is lower, the vacancy costs less by as much.", "An element's sites are numbered in the order in which the structure lists them.", "The values leave out spin–orbit coupling.", "The remaining notes are on the crystal's structure and ground state.", "A measured crystal that otherwise matches it is reported with a distortion to a lower symmetry, which the calculated one lacks."], "values": {"formation_energy_with_its_atom_put_in_its_element_eV": 0.77, "the_same_with_no_atom_moved_eV": 1.02, "element_as": "fcc Pt (space group Fm-3m)", "change_of_net_moment_muB": 0.0}, "structure": {"cell": {"a": 3.478, "b": 12.236, "c": 7.606}, "sites": [["Pt", "4c", 0, 0.4653, 0.25], ["Pt", "8f", 0, 0.34, 0.5585], ["Ge", "4a", 0, 0, 0], ["Ge", "4c", 0, 0.2566, 0.25]], "relaxed_in": "r²SCAN", "starting_structure": "a calculated one from the Materials Project"}, "ground_state": {"method": "r²SCAN", "program": "dft", "energy_above_hull_meV_per_atom": 10, "magnetic_order": "none"}, "notes_on_the_results": {"notes": ["Of the sites that DFT relaxed, the cheapest is Pt1.", "Relaxing moves the nearest atoms: 5 Ge by 0.07 Å inwards; 4 Pt by 0.12 Å inwards.", "A learned potential (PET-OMat) gave DFT its first guesses, and found no other low minimum by pushing the atoms around this vacancy. Also relaxed: Pt2, 0.08 eV higher (its largest move is Ge's 0.16 Å)."]}, "run_times": {"this_property": ["The learned potential PET-OMat, relaxations of a supercell with a vacancy (59 atoms, 2 defect positions): 43 s on 16 vCPUs (Intel Xeon).", "r²SCAN relaxation in a fixed cell, 3 runs (3×3×3 k-mesh): from 74 s (60 atoms, 4 steps) to 2.0 min (59 atoms, 5 steps) on 16 vCPUs (AMD EPYC), summing to 4.6 min.", "r²SCAN single point, 9 runs: from 12 s (10 atoms, 864 k-points) to 3.4 min (59 atoms, 144 k-points) on 16 vCPUs (AMD EPYC), summing to 17 min.", "r²SCAN single point (10 atoms, 162 k-points): 15 s on 4 vCPUs (AMD EPYC).", "Together these used 6.0 vCPU-hours.", "Its runs, timed or not, include those on the perfect crystal, but not any shared ones behind its element's energy."]}}